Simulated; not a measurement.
{"formula": "Ca2Pd17", "space_group": "R-3m", "property": "plasma frequency and Fermi velocity", "method": {"name": "r²SCAN", "program": "The DFT code and BoltzTraP2 26.3.1", "known_error": "In our tests on 28 metals, its plasma frequencies missed the measured ones by 13% in the median and were mostly too high, most of all in the magnets Fe and FeSn, at 1.7 and 2.6 times the measured."}, "notes": ["BoltzTraP2 interpolated the bands from 3984 irreducible k-points. The sums over the Fermi surface are at 300 K, without spin–orbit coupling. The plasma frequency is Drude's, unscreened. All electrons are taken to have one mean free path λ, which isn't calculated. Correlations that make electrons heavier are left out."], "values": {"plasma_frequency_eV": 2.78, "rms_fermi_velocity_1e5_m_per_s": 2.09, "resistivity_times_mean_free_path_1e-16_ohm_m2": 15.2, "lowest_plasma_frequency_eV": 2.67, "highest_plasma_frequency_eV": 2.84, "resistivity_times_mean_free_path_along_best_axis_1e-16_ohm_m2": 15.1, "resistivity_times_mean_free_path_along_worst_axis_1e-16_ohm_m2": 15.6}, "structure": {"cell": {"a": 9.094, "c": 13.39}, "sites": [["Ca", "6c", 0, 0, 0.3366], ["Pd", "6c", 0, 0, 0.0996], ["Pd", "9d", 0.5, 0, 0.5], ["Pd", "18f", 0.3023, 0, 0], ["Pd", "18h", 0.1646, 0.8354, 0.488]], "relaxed_in": "r²SCAN", "starting_structure": "a calculated one from the Alexandria database"}, "ground_state": {"method": "r²SCAN", "program": "dft", "energy_above_hull_meV_per_atom": 33, "magnetic_order": "none"}, "notes_on_the_results": {"notes": ["The plasma frequency is 2.84 eV in the ab plane and 2.67 along c, with a root mean square of 2.78. On their own k-mesh, these sums have 1.14 states per eV and atom at the Fermi level.", "The resistivity times λ is 15.1 × 10⁻¹⁶ Ω m² in the ab plane and 15.6 along c, with a harmonic mean of 15.2."]}, "run_times": {"this_property": ["r²SCAN single point with band energies, 21 runs (19 atoms, 175 k-points): from 16 s (bands at 85 k-points) to 2.4 min (bands at 451 k-points) on 16 vCPUs, summing to 30 min.", "BoltzTraP2, band interpolation and Boltzmann transport, 5 runs (19 atoms): from 3 s (15 bands, 35 irreducible k-points) to 22 s (15 bands, 1,353 irreducible k-points) on 4 vCPUs (AMD EPYC), summing to 41 s.", "BoltzTraP2, band interpolation and Boltzmann transport (19 atoms, 15 bands, 3,984 irreducible k-points): 59 s on 32 vCPUs (AMD EPYC).", "Together these used 8.5 vCPU-hours."]}}